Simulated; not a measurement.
{"molecule": "MoFCl2", "what": "How dichlorofluoromolybdenum ionises, takes up an electron and breaks into ions, in the gas", "formula": "Cl2FMo", "about": "Each species is calculated as one molecule in vacuum, in its lowest form found. Molecules are chosen to fill series, and some have never been made.", "series": ["The ions of MFCl2, in the gas", "The ions of MoCl2X, in the gas", "The ions of MoFX2, in the gas", "The ions of MoFₙCl2, in the gas", "The ions of MoF₃₋ₙClₙ, in the gas", "The ions of MoFClₙ, in the gas", "Ions by the loss of F from MFCl2, in the gas", "Ions by the loss of X from MoCl2X, in the gas", "Ions by the loss of F from MoFX2, in the gas", "Ions by the loss of F from MoFₙCl2, in the gas", "Ions by the loss of F from MoF₃₋ₙClₙ, in the gas", "Ions by the loss of F from MoFClₙ, in the gas", "Ions by the loss of Cl from MFCl2, in the gas", "Ions by the loss of Cl from MoCl2X, in the gas", "Ions by the loss of X from MoFX2, in the gas", "Ions by the loss of Cl from MoFₙCl2, in the gas", "Ions by the loss of Cl from MoF₃₋ₙClₙ, in the gas", "Ions by the loss of Cl from MoFClₙ, in the gas"], "method": {"program": "PySCF 2.15.1, with density fitting. Our own code converges most of its orbitals, by direct minimisation, moves the atoms, and does some of its sums in a faster order.", "structures": "Relaxed in ωB97X-D3(BJ) and def2-TZVP (def2-SVP on C and H past 12 atoms), with core potentials beyond Kr, and with diffuse s and p functions for an anion. Differences of its forces gave the harmonic vibrations. Hirshfeld's charges and spins rest on spherical, spin-restricted Hartree–Fock atoms in their ground configurations, with fractional fillings.", "search": "A neutral's shapes, conformers and spins were searched with the learned potential OrbMol-v2, and then with DFT. Each ion was relaxed in its likely spins, first in def2-SVP, from the neutral's structure, from forms that the potential proposed and, with up to 8 atoms, from stretched and bent ones. It's the lowest form that any start reached, even if its bonds changed. Other isomers weren't searched for, and may lie lower.", "energies": "Differences of single points on those structures, with all electrons and scalar relativity (X2C), in x2c-TZVPPall with diffuse s, p and d functions (on H, x2c-TZVPall with a diffuse s). Each electronic state is the lowest found in ωB97X-D3(BJ), and the other methods start from it. Open shells are unrestricted, and so is a singlet where that was found to lower it. The main method is ωB97M-V, whose VV10 term is added after convergence, and B2GP-PLYP is a double hybrid. Each species has the spin that is lowest in ωB97M-V, unless all three other functionals put another lower. PBE0, and r²SCAN more so, tend to spread a hole or an extra electron too widely, which makes such ions too stable. An anion counts only if it holds its electron, in ωB97M-V and at its own structure, since the energy of one that doesn't depends on the basis.", "CCSD(T)": "On BHandHLYP's determinant of the same state, in x2c-QZVPPall with diffuse s to f functions (on H, x2c-TZVPPall with diffuse s and p). The empty orbitals are cut to the natural ones with fillings over about 10⁻⁴, and MP2 adds the rest. The valence is correlated, with the outer core of groups 1 to 12 and the filled d shell of groups 13 and 14. It isn't extrapolated to a complete basis.", "shared_terms": "Every method's value includes the same spin–orbit shift, from two-component X2C with Boettger's screening, in a split-valence basis, with 30% exact and 70% non-collinear Slater exchange, whose spin part is scaled where a transition metal's spin would otherwise change. In tests that scaling itself lowered a state by up to 0.14 eV (2% of an ionisation energy), and which states had it isn't recorded. The shift can also miss much of a degenerate level's lowering, which matters most in small radicals of heavy metals. Adiabatic values and thresholds are for 0 K, with the same unscaled zero-point energies. Vertical ones have none. An affinity is positive where the anion lies below the neutral.", "neutrals_whose_search_was_refined_in_PBE0-D3(BJ)_in_dft": ["MoCl2"]}, "checks_against_measurements": ["On 24 measured vertical ionisation energies of transition metals' compounds (d⁰ and d¹⁰ halides and oxides, metallocenes and two carbonyls), ωB97M-V is off by a mean of 0.22 eV (2.3%), which passes the limit of 5% that was set beforehand, as do its trends. It had no case like this one, so this counts as unchecked.", "On 23 measured adiabatic ionisation energies of transition metals' compounds (small oxides, carbonyls, Cp compounds and three monofluorides), ωB97M-V is off by a mean of 0.22 eV (2.9%), which passes the limit of 5% that was set beforehand, as do its trends. It had no case like this one, so this counts as unchecked.", "On 36 measured adiabatic electron affinities of transition metals' compounds (mostly oxides and carbonyls, with only two halides), ωB97M-V is off by a mean of 0.20 eV (9.8%), which passes the limit of 12% that was set beforehand, as do its trends. It had no case like this one, so this counts as unchecked.", "On 14 measured vertical detachment energies (two thirds of them of metal halides' closed-shell anions), ωB97M-V is off by a mean of 0.13 eV (2.7%), but that is too few to judge. It gave no value for 1 more. Its mean signed error is -2.0%, and its largest is 0.22 eV. Its differences between related molecules are 17% off, and 5 of the 5 that are clearly not zero have the right sign. The other methods' mean errors are PBE0-D3(BJ) 11.1% on 14, r²SCAN-D4 15.0% on 14, B2GP-PLYP-D3(BJ) 5.4% on 14, CCSD(T) 1.2% on 14.", "On 16 measured thresholds of dissociative ionisation (of halomethanes, three hydrides and three carbonyls), ωB97M-V is off by a mean of 0.25 eV (2.1%), which passes the limit of 3% that was set beforehand, as do its trends. It had no case like this one, so this counts as unchecked.", "Vertical affinities and the other thresholds have no check of their own."], "check_of_the_search": "120 of these molecules, of up to 25 atoms, were drawn at random and calculated again from other starts, with twice the search. Of 63 main-group ones, 59 kept their ionisation energies and adiabatic affinity within 0.05 eV (about 0.5% of an ionisation energy), and in 1 a value changed by over 0.2 eV or only one search found the ion. Of 57 with a transition metal, 54 kept their ionisation energies and adiabatic affinity within 0.05 eV (about 0.5% of an ionisation energy), and in none a value changed by over 0.2 eV or only one search found the ion.", "check_in_a_second_code": "Psi4 1.11 repeated ωB97M-V's single points for 56 small molecules drawn at random, from its own first guess and with no search for the electronic state. Of 99 adiabatic ionisation energies and affinities, 88 agree within 0.02 eV (about 0.2% of an ionisation energy, or 1% of an affinity), and 9 differ by over 0.1 eV. In 8 of those Psi4's total energies are the higher, as they would be if it stopped in a higher state. The median difference is 0.3 meV. ", "ionisation": {"vertical_ionisation_energy": {"eV": {"ωB97M-V": 9.48, "PBE0-D3(BJ)": 9.39, "r²SCAN-D4": 9.11, "B2GP-PLYP-D3(BJ)": 9.27, "CCSD(T)": 9.35}, "agreement": "They agree on its sign, and span 0.37 eV (4% of ωB97M-V's).", "of_which_eV": {"spin–orbit": -0.02}}, "adiabatic_ionisation_energy": {"eV": {"ωB97M-V": 9.18, "PBE0-D3(BJ)": 9.08, "r²SCAN-D4": 8.88, "B2GP-PLYP-D3(BJ)": 9.01, "CCSD(T)": 9.11}, "agreement": "They agree on its sign, and span 0.30 eV (3% of ωB97M-V's).", "of_which_eV": {"zero-point": 0.01, "spin–orbit": -0.01}}, "the_ion's_relaxation_from_the_neutral's_structure_in_ωB97M-V_eV": -0.32, "the_orbital_that_is_emptied_in_ωB97M-V": {"percent_on": {"Mo 4d": 76, "F 2p": 11, "Cl 3p": 10}, "rms_radius_Å": 1.4, "without_that_electron_it_is_a": "triplet"}}, "attachment": {"vertical_electron_affinity": {"eV": {"ωB97M-V": 1.44, "PBE0-D3(BJ)": 1.26, "r²SCAN-D4": 1.22, "B2GP-PLYP-D3(BJ)": 1.38, "CCSD(T)": 1.43}, "agreement": "They agree on its sign, and span 0.22 eV (15% of ωB97M-V's).", "of_which_eV": {"spin–orbit": 0.01}}, "adiabatic_electron_affinity": {"eV": {"ωB97M-V": 2.14, "PBE0-D3(BJ)": 2.06, "r²SCAN-D4": 1.99, "B2GP-PLYP-D3(BJ)": 2.07, "CCSD(T)": 2.15}, "agreement": "They agree on its sign, and span 0.16 eV (7% of ωB97M-V's).", "of_which_eV": {"zero-point": 0.03, "spin–orbit": 0.0}}, "anion's_vertical_detachment_energy": {"eV": {"ωB97M-V": 2.91, "PBE0-D3(BJ)": 2.88, "r²SCAN-D4": 2.76, "B2GP-PLYP-D3(BJ)": 2.88, "CCSD(T)": 2.93}, "agreement": "They agree on its sign, and span 0.17 eV (6% of ωB97M-V's).", "of_which_eV": {"spin–orbit": 0.0}}, "the_ion's_relaxation_from_the_neutral's_structure_in_ωB97M-V_eV": -0.68, "the_extra_electron's_orbital_in_the_relaxed_anion_in_ωB97M-V": {"percent_on": {"Mo 4d": 66, "Cl 3p": 18, "F 2p": 7, "Mo 5s": 4}, "rms_radius_Å": 1.6, "without_that_electron_it_is_a": "quartet"}}, "breaking": {"a_threshold_is": "The least energy that an electron has to bring, for two parts at rest in their lowest forms. An ion can appear later than that, since no barrier or rate of breaking is calculated, and attachment happens only at the molecule's resonances, which aren't calculated either. A negative threshold means that the step gives out energy. To break a bond into neutrals or an ion pair, an electron usually has to excite the molecule first, which can take several eV more than the energy given. Only the breaks that are listed were calculated, and another, such as one within a ligand or the loss of H2 or HX, may need less.", "breaks": [{"parts": [{"species": "MoCl2", "name": "molybdenum dichloride", "spins": {"MoCl2": "quintet", "MoCl2⁺": "quartet", "MoCl2⁻": "sextet"}, "in_ωB97M-V_eV": {"adiabatic ionisation energy": 8.69, "adiabatic electron affinity": 2.35}}, {"species": "F", "name": "fluorine atom", "spins": {"F": "doublet", "F⁺": "triplet", "F⁻": "singlet"}, "in_ωB97M-V_eV": {"adiabatic ionisation energy": 17.43, "adiabatic electron affinity": 3.34}}], "thresholds": [{"bond dissociation energy at 0 K": "MoFCl2 → MoCl2 + F", "eV": {"ωB97M-V": 5.22, "PBE0-D3(BJ)": 5.11, "r²SCAN-D4": 5.29, "B2GP-PLYP-D3(BJ)": 5.22, "CCSD(T)": 5.21}, "agreement": "They agree on its sign, and span 0.18 eV (3% of ωB97M-V's).", "of_which_eV": {"zero-point": -0.06, "spin–orbit": 0.0}}, {"dissociative ionisation": "e⁻ + MoFCl2 → MoCl2⁺ + F + 2 e⁻", "eV": {"ωB97M-V": 13.91, "PBE0-D3(BJ)": 13.75, "r²SCAN-D4": 13.82, "B2GP-PLYP-D3(BJ)": 13.78, "CCSD(T)": 13.83}, "agreement": "They agree on its sign, and span 0.16 eV (1% of ωB97M-V's).", "of_which_eV": {"zero-point": -0.05, "spin–orbit": -0.01}, "dissociation_energy_of_MoFCl2⁺_into_these_in_ωB97M-V_eV": 4.73}, {"dissociative ionisation": "e⁻ + MoFCl2 → MoCl2 + F⁺ + 2 e⁻", "eV": {"ωB97M-V": 22.64, "PBE0-D3(BJ)": 22.55, "r²SCAN-D4": 22.82, "B2GP-PLYP-D3(BJ)": 22.59, "CCSD(T)": 22.53}, "agreement": "They agree on its sign, and span 0.29 eV (1% of ωB97M-V's).", "of_which_eV": {"zero-point": -0.06, "spin–orbit": 0.0}, "dissociation_energy_of_MoFCl2⁺_into_these_in_ωB97M-V_eV": 13.47}, {"dissociative attachment": "e⁻ + MoFCl2 → MoCl2⁻ + F", "eV": {"ωB97M-V": 2.86, "PBE0-D3(BJ)": 2.74, "r²SCAN-D4": 2.96, "B2GP-PLYP-D3(BJ)": 2.86, "CCSD(T)": 2.76}, "agreement": "They agree on its sign, and span 0.22 eV (8% of ωB97M-V's).", "of_which_eV": {"zero-point": -0.07, "spin–orbit": 0.0}, "dissociation_energy_of_MoFCl2⁻_into_these_in_ωB97M-V_eV": 5.0}, {"dissociative attachment": "e⁻ + MoFCl2 → MoCl2 + F⁻", "eV": {"ωB97M-V": 1.88, "PBE0-D3(BJ)": 1.89, "r²SCAN-D4": 2.01, "B2GP-PLYP-D3(BJ)": 1.87, "CCSD(T)": 1.86}, "agreement": "They agree on its sign, and span 0.15 eV (8% of ωB97M-V's).", "of_which_eV": {"zero-point": -0.06, "spin–orbit": 0.0}, "dissociation_energy_of_MoFCl2⁻_into_these_in_ωB97M-V_eV": 4.02}, {"ion pair": "e⁻ + MoFCl2 → MoCl2⁺ + F⁻ + e⁻", "eV": {"ωB97M-V": 10.57, "PBE0-D3(BJ)": 10.53, "r²SCAN-D4": 10.53, "B2GP-PLYP-D3(BJ)": 10.43, "CCSD(T)": 10.49}, "agreement": "They agree on its sign, and span 0.14 eV (1% of ωB97M-V's).", "of_which_eV": {"zero-point": -0.05, "spin–orbit": -0.01}}]}, {"parts": [{"species": "MoFCl", "name": "chlorofluoromolybdenum", "spins": {"MoFCl": "quintet", "MoFCl⁺": "quartet", "MoFCl⁻": "sextet"}, "in_ωB97M-V_eV": {"adiabatic ionisation energy": 8.75, "adiabatic electron affinity": 1.84}}, {"species": "Cl", "name": "chlorine atom", "spins": {"Cl": "doublet", "Cl⁺": "triplet", "Cl⁻": "singlet"}, "in_ωB97M-V_eV": {"adiabatic ionisation energy": 12.99, "adiabatic electron affinity": 3.59}}], "thresholds": [{"bond dissociation energy at 0 K": "MoFCl2 → MoFCl + Cl", "eV": {"ωB97M-V": 4.05, "PBE0-D3(BJ)": 4.05, "r²SCAN-D4": 4.13, "B2GP-PLYP-D3(BJ)": 4.08, "CCSD(T)": 4.03}, "agreement": "They agree on its sign, and span 0.10 eV (2% of ωB97M-V's).", "of_which_eV": {"zero-point": -0.05, "spin–orbit": -0.04}}, {"dissociative ionisation": "e⁻ + MoFCl2 → MoFCl⁺ + Cl + 2 e⁻", "eV": {"ωB97M-V": 12.8, "PBE0-D3(BJ)": 12.79, "r²SCAN-D4": 12.77, "B2GP-PLYP-D3(BJ)": 12.75, "CCSD(T)": 12.73}, "agreement": "They agree on its sign, and span 0.07 eV (1% of ωB97M-V's).", "of_which_eV": {"zero-point": -0.03, "spin–orbit": -0.05}, "dissociation_energy_of_MoFCl2⁺_into_these_in_ωB97M-V_eV": 3.62}, {"dissociative ionisation": "e⁻ + MoFCl2 → MoFCl + Cl⁺ + 2 e⁻", "eV": {"ωB97M-V": 17.04, "PBE0-D3(BJ)": 17.02, "r²SCAN-D4": 17.16, "B2GP-PLYP-D3(BJ)": 16.96, "CCSD(T)": 16.93}, "agreement": "They agree on its sign, and span 0.23 eV (1% of ωB97M-V's).", "of_which_eV": {"zero-point": -0.05, "spin–orbit": -0.01}, "dissociation_energy_of_MoFCl2⁺_into_these_in_ωB97M-V_eV": 7.86}, {"dissociative attachment": "e⁻ + MoFCl2 → MoFCl⁻ + Cl", "eV": {"ωB97M-V": 2.21, "PBE0-D3(BJ)": 2.14, "r²SCAN-D4": 2.26, "B2GP-PLYP-D3(BJ)": 2.19, "CCSD(T)": 2.06}, "agreement": "They agree on its sign, and span 0.20 eV (9% of ωB97M-V's).", "of_which_eV": {"zero-point": -0.06, "spin–orbit": -0.04}, "dissociation_energy_of_MoFCl2⁻_into_these_in_ωB97M-V_eV": 4.35}, {"dissociative attachment": "e⁻ + MoFCl2 → MoFCl + Cl⁻", "eV": {"ωB97M-V": 0.47, "PBE0-D3(BJ)": 0.53, "r²SCAN-D4": 0.56, "B2GP-PLYP-D3(BJ)": 0.57, "CCSD(T)": 0.5}, "agreement": "They agree on its sign, and span 0.10 eV (21% of ωB97M-V's).", "of_which_eV": {"zero-point": -0.05, "spin–orbit": 0.0}, "dissociation_energy_of_MoFCl2⁻_into_these_in_ωB97M-V_eV": 2.61}, {"ion pair": "e⁻ + MoFCl2 → MoFCl⁺ + Cl⁻ + e⁻", "eV": {"ωB97M-V": 9.21, "PBE0-D3(BJ)": 9.27, "r²SCAN-D4": 9.2, "B2GP-PLYP-D3(BJ)": 9.24, "CCSD(T)": 9.21}, "agreement": "They agree on its sign, and span 0.07 eV (1% of ωB97M-V's).", "of_which_eV": {"zero-point": -0.03, "spin–orbit": -0.01}}]}], "notes": ["In ωB97M-V the lowest dissociative ionisation here is e⁻ + MoFCl2 → MoFCl⁺ + Cl + 2 e⁻, at 12.80 eV. It's the lowest in the other methods too.", "In ωB97M-V the lowest dissociative attachment here is e⁻ + MoFCl2 → MoFCl + Cl⁻, at 0.47 eV. It's the lowest in the other methods too."]}, "structures": [{"species": "MoFCl2", "spin": "quartet", "⟨S²⟩_in_ωB97M-V": 3.76, "spins_relaxed": ["doublet", "quartet"], "starts_relaxed": {"by the learned potential": 34, "by DFT": 10}, "in_ωB97X-D3(BJ)": {"parts": [{"part": "Mo", "count": 1, "Hirshfeld_charge_e": 0.65, "Hirshfeld_spin": 2.7}, {"part": "F", "count": 1, "distances_Å": {"Mo–F": 1.846}, "Hirshfeld_charge_e": -0.25, "Hirshfeld_spin": 0.08}, {"part": "Cl", "count": 2, "distances_Å": {"Mo–Cl": 2.243}, "Hirshfeld_charge_e": -0.2, "Hirshfeld_spin": 0.11}], "angles_degrees": {"Cl–Mo–Cl": [119], "Cl–Mo–F": [121]}, "zero_point_energy_eV": 0.118, "harmonic_wavenumbers_cm⁻¹": "94 102 146 410 455 700", "atoms_Å": "Mo 0.000 0.000 0.000; F 0.417 -1.796 0.101; Cl -2.021 0.665 -0.709; Cl 1.502 1.558 0.588"}}, {"species": "MoFCl2⁺", "spin": "triplet", "⟨S²⟩_in_ωB97M-V": 2.01, "spins_relaxed": ["singlet", "triplet", "quintet"], "electronic_energies_of_other_low_spins_over_this_one_eV": {"singlet": {"ωB97M-V": 0.24, "PBE0-D3(BJ)": 0.28, "r²SCAN-D4": 0.22, "B2GP-PLYP-D3(BJ)": 0.27, "note": "This is a mixture of spins (⟨S²⟩ is 0.85 in ωB97M-V), so the pure singlet's gap may differ much. It's probably about twice as large."}}, "starts_relaxed": {"by the learned potential": 44, "by DFT": 17}, "in_ωB97X-D3(BJ)": {"parts": [{"part": "Mo", "count": 1, "Hirshfeld_charge_e": 1.0, "Hirshfeld_spin": 1.77}, {"part": "F", "count": 1, "distances_Å": {"Mo–F": 1.77}, "Hirshfeld_charge_e": -0.1, "Hirshfeld_spin": 0.0}, {"part": "Cl", "count": 2, "distances_Å": {"Mo–Cl": 2.158}, "Hirshfeld_charge_e": 0.05, "Hirshfeld_spin": 0.12}], "angles_degrees": {"Cl–Mo–Cl": [108], "Cl–Mo–F": [126, 127]}, "zero_point_energy_eV": 0.128, "harmonic_wavenumbers_cm⁻¹": "65 78 135 481 494 807", "atoms_Å": "Mo 0.000 0.000 0.000; F 0.392 -1.724 0.088; Cl -1.873 0.840 -0.665; Cl 1.300 1.640 0.523"}}, {"species": "MoFCl2⁻", "spin": "quintet", "⟨S²⟩_in_ωB97M-V": 6.01, "spins_relaxed": ["singlet", "triplet", "quintet"], "starts_relaxed": {"by the learned potential": 60, "by DFT": 19}, "in_ωB97X-D3(BJ)": {"parts": [{"part": "Mo", "count": 1, "Hirshfeld_charge_e": 0.3, "Hirshfeld_spin": 3.6}, {"part": "F", "count": 1, "distances_Å": {"Mo–F": 1.95}, "Hirshfeld_charge_e": -0.39, "Hirshfeld_spin": 0.13}, {"part": "Cl", "count": 2, "distances_Å": {"Mo–Cl": 2.413}, "Hirshfeld_charge_e": -0.46, "Hirshfeld_spin": 0.14}], "angles_degrees": {"Cl–Mo–Cl": [146], "Cl–Mo–F": [95, 119]}, "zero_point_energy_eV": 0.088, "harmonic_wavenumbers_cm⁻¹": "39 90 117 287 322 565", "atoms_Å": "Mo 0.000 0.000 0.000; F 0.298 -1.875 -0.445; Cl -2.408 -0.129 -0.098; Cl 1.904 1.418 0.395"}}], "run_times": ["search over shapes, conformers and spins, with the learned potential OrbMol-v2, 2 runs (3 to 4 atoms): 10 to 18 s each on 4 vCPUs (Intel Xeon).", "ωB97X-D3(BJ) relaxations of a neutral species, with its vibrations, and its single points in four functionals and with spin–orbit coupling, and its ions at that structure, its Hartree–Fock orbitals and its dipole in small fields, in PySCF, 5 runs (1 to 4 atoms): 14 to 825 s each on 4 vCPUs (AMD EPYC).", "CCSD(T) in a quadruple-zeta basis, in PySCF, 6 runs (4 atoms): 316 to 1,398 s each on 16 vCPUs (AMD EPYC, Intel Xeon).", "search over the ions' shapes, conformers and spins, with the learned potential OrbMol-v2, 3 runs (3 to 4 atoms): 19 to 34 s each on 4 vCPUs (AMD EPYC).", "ωB97X-D3(BJ) relaxations of a cation, with its vibrations, and its single points in four functionals and with spin–orbit coupling, in PySCF, 5 runs (1 to 4 atoms): 10 to 747 s each on 4 vCPUs (AMD EPYC, Intel Xeon).", "ωB97X-D3(BJ) relaxations of an anion, with its vibrations, and its single points in four functionals and with spin–orbit coupling, in PySCF, 5 runs (1 to 4 atoms): 13 to 1,046 s each on 4 vCPUs (AMD EPYC, Intel Xeon).", "CCSD(T) in a quadruple-zeta basis, in PySCF, 12 runs (3 atoms): 136 to 486 s each on 8 vCPUs (AMD EPYC, Intel Xeon).", "CCSD(T) in a quadruple-zeta basis, in PySCF, 6 runs (1 atoms): 6 to 10 s each on 4 vCPUs (AMD EPYC)."]}